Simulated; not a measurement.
{"formula": "WOCl3", "space_group": "P4_2/mnm", "property": "infrared spectrum", "method": {"name": "r²SCAN+U+rVV10 (U = 3 eV on W), from the harmonic vibrations at Γ and the Born charges, with those charges from Berry phases, and with the electronic permittivity in PBEsol+U (U = 6.2 eV on W)", "program": "dft", "known_error": "In our tests of r²SCAN on 200 measured infrared and Raman lines of 41 crystals, half of the frequencies were within 1.6% and nine in ten within 7%, soft ones worst, but no intensity was compared with a measurement; none of those tests was on a magnet."}, "notes": ["By symmetry, the optical modes are 5A1g + 5B1g + 5B2g + 5Eg, seen in Raman spectra alone; 3A2u + 9Eu, seen in infrared spectra alone; and A1u + 5A2g + 4B1u + B2u, seen in neither.", "Only a few kinds of bond are examined in naming a mode's motion, so it may also stretch others.", "The lines are at their harmonic, transverse frequencies, and a negative one is imaginary. Stability away from Γ wasn't calculated. Intensities are areas, averaged over directions and for a mole of the formula as it's written. A relative one has the largest as 100, and is null where symmetry forbids the line. Brackets give the direction of the field that is absorbed. Only the main shares of the kinetic energy are given.", "The values leave out spin–orbit coupling.", "The remaining notes are on the crystal's structure and ground state.", "The magnetic orders were compared without spin–orbit coupling, which is strong on W, and can change which is lowest.", "r²SCAN+U+rVV10 can choose the wrong magnetic order, or give one to a crystal that really has none.", "A U can give moments to a compound with one d electron that really has none, as it does the metal SrVO₃, and VO₂, whose ions really pair."], "caution": "The crystal's structure or ground state is in some doubt; see the notes after the results.", "structure": {"cell": {"a": 10.888, "c": 3.736}, "sites": [["W", "4f", 0.1213, 0.1213, 0], ["O", "4g", 0.391, 0.609, 0], ["Cl", "4g", 0.1086, 0.8914, 0], ["Cl", "8i", 0.1122, 0.3306, 0]], "relaxed_in": "r²SCAN+U+rVV10 (U = 3 eV on W)", "starting_structure": "a calculated one from the Materials Project"}, "values": {"infrared_active_lines": 12, "strongest_line_cm-1": null, "as_calculated_for_the_unstable_structure": {"strongest_line_cm-1": 470, "its_intensity_km_per_mol": 4721, "total_intensity_km_per_mol": 6400, "highest_polar_longitudinal_frequency_cm-1": 828, "lines": [{"frequency_cm-1": -77, "symmetry": "A2u (∥ c)", "relative_intensity": 24, "raman_active": false, "kinetic_energy": "Cl 57%, W 40%"}, {"frequency_cm-1": -67, "symmetry": "B1u", "relative_intensity": null, "raman_active": false, "kinetic_energy": "W 65%, Cl 33%"}, {"frequency_cm-1": -53, "symmetry": "Eg", "relative_intensity": null, "raman_active": true, "kinetic_energy": "W 95%"}, {"frequency_cm-1": 28, "symmetry": "B1g", "relative_intensity": null, "raman_active": true, "kinetic_energy": "Cl 48%, W 47%"}, {"frequency_cm-1": 40, "symmetry": "Eu (⊥ c)", "relative_intensity": 0, "raman_active": false, "kinetic_energy": "W 66%, Cl 27%"}, {"frequency_cm-1": 42, "symmetry": "B1u", "relative_intensity": null, "raman_active": false, "kinetic_energy": "Cl 58%, W 34%"}, {"frequency_cm-1": 56, "symmetry": "A2g", "relative_intensity": null, "raman_active": false, "kinetic_energy": "W 56%, Cl 40%"}, {"frequency_cm-1": 82, "symmetry": "Eg", "relative_intensity": null, "raman_active": true, "kinetic_energy": "Cl 91%"}, {"frequency_cm-1": 86, "symmetry": "A1g", "relative_intensity": null, "raman_active": true, "kinetic_energy": "W 57%, Cl 37%"}, {"frequency_cm-1": 99, "symmetry": "B2g", "relative_intensity": null, "raman_active": true, "kinetic_energy": "W 65%, Cl 27%"}, {"frequency_cm-1": 101, "symmetry": "Eu (⊥ c)", "relative_intensity": 0, "raman_active": false, "kinetic_energy": "Cl 97%"}, {"frequency_cm-1": 107, "symmetry": "A2g", "relative_intensity": null, "raman_active": false, "kinetic_energy": "Cl 80%, W 15%"}, {"frequency_cm-1": 109, "symmetry": "A1u", "relative_intensity": null, "raman_active": false, "kinetic_energy": "Cl 100%"}, {"frequency_cm-1": 111, "symmetry": "Eg", "relative_intensity": null, "raman_active": true, "kinetic_energy": "Cl 100%"}, {"frequency_cm-1": 118, "symmetry": "B1g", "relative_intensity": null, "raman_active": true, "kinetic_energy": "Cl 70%, W 28%"}, {"frequency_cm-1": 119, "symmetry": "B2u", "relative_intensity": null, "raman_active": false, "kinetic_energy": "Cl 100%"}, {"frequency_cm-1": 142, "symmetry": "B1u", "relative_intensity": null, "raman_active": false, "kinetic_energy": "Cl 100%"}, {"frequency_cm-1": 145, "symmetry": "A2u (∥ c)", "relative_intensity": 0, "raman_active": false, "kinetic_energy": "Cl 100%"}, {"frequency_cm-1": 147, "symmetry": "B2g", "relative_intensity": null, "raman_active": true, "kinetic_energy": "Cl 93%"}, {"frequency_cm-1": 147, "symmetry": "Eu (⊥ c)", "relative_intensity": 0, "raman_active": false, "kinetic_energy": "Cl 92%"}, {"frequency_cm-1": 151, "symmetry": "Eg", "relative_intensity": null, "raman_active": true, "kinetic_energy": "Cl 100%"}, {"frequency_cm-1": 152, "symmetry": "A1g", "relative_intensity": null, "raman_active": true, "kinetic_energy": "Cl 82%, W 15%"}, {"frequency_cm-1": 201, "symmetry": "B1g", "relative_intensity": null, "raman_active": true, "kinetic_energy": "Cl 65%, O 24%"}, {"frequency_cm-1": 205, "symmetry": "A2g", "relative_intensity": null, "raman_active": false, "kinetic_energy": "Cl 67%, O 20%"}, {"frequency_cm-1": 259, "symmetry": "Eu (⊥ c)", "relative_intensity": 6, "raman_active": false, "kinetic_energy": "Cl 74%, W 20%"}, {"frequency_cm-1": 274, "symmetry": "Eu (⊥ c)", "relative_intensity": 0, "raman_active": false, "kinetic_energy": "Cl 89%"}, {"frequency_cm-1": 280, "symmetry": "A1g", "relative_intensity": null, "raman_active": true, "kinetic_energy": "Cl 85%"}, {"frequency_cm-1": 283, "symmetry": "B2g", "relative_intensity": null, "raman_active": true, "kinetic_energy": "Cl 87%"}, {"frequency_cm-1": 317, "symmetry": "Eu (⊥ c)", "relative_intensity": 0, "raman_active": false, "kinetic_energy": "O 90%"}, {"frequency_cm-1": 318, "symmetry": "B1g", "relative_intensity": null, "raman_active": true, "kinetic_energy": "O 64%, Cl 33%"}, {"frequency_cm-1": 321, "symmetry": "A2g", "relative_intensity": null, "raman_active": false, "kinetic_energy": "O 70%, Cl 28%"}, {"frequency_cm-1": 332, "symmetry": "Eu (⊥ c)", "relative_intensity": 0, "raman_active": false, "kinetic_energy": "O 83%"}, {"frequency_cm-1": 346, "symmetry": "A1g", "relative_intensity": null, "raman_active": true, "kinetic_energy": "O 86%"}, {"frequency_cm-1": 348, "symmetry": "B2g", "relative_intensity": null, "raman_active": true, "kinetic_energy": "O 87%"}, {"frequency_cm-1": 368, "symmetry": "B1g", "relative_intensity": null, "raman_active": true, "kinetic_energy": "Cl 84%"}, {"frequency_cm-1": 382, "symmetry": "Eu (⊥ c)", "relative_intensity": 4, "raman_active": false, "kinetic_energy": "Cl 83%, W 15%"}, {"frequency_cm-1": 387, "symmetry": "Eu (⊥ c)", "relative_intensity": 0, "raman_active": false, "kinetic_energy": "Cl 87%"}, {"frequency_cm-1": 390, "symmetry": "A2g", "relative_intensity": null, "raman_active": false, "kinetic_energy": "Cl 85%"}, {"frequency_cm-1": 394, "symmetry": "A1g", "relative_intensity": null, "raman_active": true, "kinetic_energy": "Cl 88%"}, {"frequency_cm-1": 397, "symmetry": "B2g", "relative_intensity": null, "raman_active": true, "kinetic_energy": "Cl 85%"}, {"frequency_cm-1": 466, "symmetry": "Eg", "relative_intensity": null, "raman_active": true, "kinetic_energy": "O 95%", "motion": "stretches W–O"}, {"frequency_cm-1": 470, "symmetry": "A2u (∥ c)", "relative_intensity": 100, "raman_active": false, "kinetic_energy": "O 91%", "motion": "stretches W–O"}, {"frequency_cm-1": 470, "symmetry": "B1u", "relative_intensity": null, "raman_active": false, "kinetic_energy": "O 91%", "motion": "stretches W–O"}]}}, "ground_state": {"method": "r²SCAN+U+rVV10", "program": "dft", "energy_above_hull_meV_per_atom": 0, "magnetic_order": "antiferromagnetic", "kind_of_order_is_decided_in_this_method": false}, "notes_on_the_results": {"notes": ["HSE06 gave no electronic permittivity. The electrons did not reach self-consistency. So PBEsol stood in for HSE06, with a U of 6.2 eV on W. In our tests PBEsol+U's value was 8 to 34% above HSE06's in seven magnets, and 81% in one with a narrow gap, so it doesn't compare well with another crystal's in HSE06.", "No line or strength counts as a value, since the structure is unstable.", "The Born charges, as means over directions and each element's atoms, are 6.38 for W, −3.61 for O and −0.92 for Cl. A line's dipole needn't follow from the mean Born charges, since their principal values run from 3.40 to 11.00 for W, from −9.24 to −0.62 for O and from −1.75 to −0.27 for Cl.", "An imaginary frequency means that in r²SCAN+U+rVV10 the crystal would distort along that vibration. Moving the atoms along the vibration at 77i cm⁻¹ would lower the space group to P4_2nm.", "The remaining notes are on the crystal's structure and ground state.", "The magnetic order is undecided, since the lowest states are too close to rank with confidence.", "The gap depends on the order: in r²SCAN+U+rVV10 and on the same k-points, another state, with a net moment of 1.0 μB per formula unit, has a gap that is 0.38 eV narrower.", "A U works against bonds between atoms of Mo or W, and favours moments in their place. In this crystal, atoms of Mo or W have moments, and their polyhedra share edges or faces. Not all such neighbours really bond. But if these do, their moments, their couplings and the gap may be false, and a form with shorter bonds may be more stable. An oxide may also seem much more stable than it is: of 36 with such moments, the U lowered the energy above the hull in 28, and by over 100 meV per atom in 11.", "The gap in r²SCAN+U+rVV10 may be too narrow, but a U on Mo or W can also open a gap in a crystal that is really a metal."]}, "run_times": {"this_property": ["r²SCAN+U+rVV10 finite-difference Γ-point phonons with their ground state (20 atoms, 81 k-points, spin-polarised): 6.8 min on 16 vCPUs (AMD EPYC).", "r²SCAN+U+rVV10 single point with Berry-phase polarisation, 14 runs (20 atoms, 160 k-points, spin-polarised): 20 to 52 s each on 16 vCPUs (AMD EPYC), summing to 8.3 min.", "HSE06 single point, with its SCF unconverged, 2 runs (20 atoms, 16 k-points, spin-polarised): 66 s to 2.6 min each on 16 vCPUs (AMD EPYC).", "PBEsol+U single point, 5 runs (20 atoms, spin-polarised): from 12 s (12 k-points, light settings) to 38 s (80 k-points) on 4 vCPUs (Intel Xeon), summing to 1.7 min.", "PBEsol+U search for the lowest filling of the orbitals, 2 runs (20 atoms, 6 k-points, spin-polarised, light settings): 14 to 72 s each on 4 vCPUs (Intel Xeon).", "PBEsol+U single point with band energies, 2 runs (20 atoms, 80 k-points, spin-polarised): 10 s (bands at 35 k-points) and 17 s (bands at 38 k-points) on 16 vCPUs (AMD EPYC).", "PBEsol+U DFPT permittivity and Born charges with their ground state (20 atoms, 81 k-points, further k-points of its own for the field's response, spin-polarised): 91 s on 16 vCPUs (AMD EPYC).", "Together these used 5.7 vCPU-hours."]}}